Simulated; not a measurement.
{"material": "amorphous SiO₂/largely crystalline HfO₂ with an oxide layer of 75% Ga and 25% Tl", "family": "dipole layers between amorphous silica and largely crystalline hafnia", "design": {"dopant": "Tl", "codopant": "Ga", "share": 75}, "added_cations_1e14_per_cm2": {"Ga": 5.44, "Tl": 1.81}, "method": "Learned potentials made this structure. NEP89 quenched the two films, and PET-MAD relaxed them, and then, with every mass set to 25 u, melted the middle of the stack at 5000 K, held it at 3200 K for 4.5 ps, cooled it to 1400 K in 9 ps and then to 100 K, and relaxed it. r²SCAN at 500 eV (PAW, Γ point, dipole correction) then relaxed it for up to 12 steps, towards 0.12 eV/Å. Atoms tagged 0 stayed where the potentials put them, and those tagged 2 moved as one body. The undoped stacks' and crystalline oxides' values were calculated beforehand in the DFT code, with the same PAW files. A threshold shift is the vacuum step of a blank, which is the same stack with a layer of HfO₂, less this stack's.", "check_against_measurements": "This method missed its check: for six elements, differences between mean shifts were 0.32 V off, where 0.25 was allowed and predicting no change gives 0.44. That supports a large change's direction, and not its size. The other quantities are unchecked. No measured shift was compared for Ga. No measured shift was compared for Tl.", "limits": "There is no silicon channel, gate metal or fixed charge, and the layer was put at the interface by hand. The potentials have no explicit long-range electrostatics. PET-MAD's energies favour large dipoles more than r²SCAN's do, so it probably exaggerates differences between layers. The slab's free faces can set its gap. The melt's height is fixed by an assumed volume for each oxide, which the added thickness mostly repeats.", "note": "This is one small glass. Its step scatters from glass to glass by 0.6 to 1.2 V, depending on the layer, so only the mean of many is a prediction. A state's shares are as the DFT code divides it among the atoms, and another division would give other shares.", "zero_of_the_shifts": "The blank only adds HfO₂ to HfO₂, which should shift nothing, yet its vacuum step lies 0.26 ± 0.05 V from that of the stack with no layer, for an unknown cause. So the zero of these shifts is unsure by about that much, and those from the blank were mostly more negative than the measured ones.", "threshold_shift_of_all_cells_V": {"mean": -0.435, "standard_error": 0.077, "cells": 125, "mean_from_the_stack_with_no_layer": -0.174}, "r2SCAN": {"vacuum_step_hafnia_less_silica_eV": 0.097, "slab_gap_eV": 3.086, "highest_filled_state_shares": {"Si": 0.0, "O": 0.88, "Hf": 0.03, "Tl": 0.08, "Ga": 0.0}, "lowest_empty_state_shares": {"Si": 0.08, "O": 0.56, "Hf": 0.01, "Tl": 0.05, "Ga": 0.3}, "threshold_shift_V": -1.637, "largest_force_left_eV_per_angstrom": 1.481, "dopants": {"Ga": {"effective_coordination_number": 3.69, "oxygen_bond_angstrom": 1.841, "share_of_its_oxygens_on_Si": 0.21, "share_of_its_oxygens_on_Hf": 0.63}, "Tl": {"effective_coordination_number": 2.13, "oxygen_bond_angstrom": 2.538, "share_of_its_oxygens_on_Si": 0.2, "share_of_its_oxygens_on_Hf": 0.6}}, "Si_O_Si_bridges": 45, "oxygens_on_one_Si": 6, "O_O_bonds": 0}, "structure_from_the_learned_potentials": {"cell_angstrom": [10.5, 10.5, 29.0], "elements": "Si O Si O O O O Si Si Si O Si Si O O O O O Si O O O Si Si O O Si O O Si Si O Si O O O O O Si O O Si O O O O O Si Si O O O O Si Si O O O O O O Si Si O O O O Si O Si O O O Hf Hf O Hf Hf O Hf Hf O O O O O O O O O Hf Hf Hf O O O O O O O Hf Hf Hf Hf O O O O Hf O O O Hf O O Hf O O O O O Hf O O O O O Hf O O O O Hf O Hf Hf Hf Hf O O O O O Hf Tl O O Ga O Ga O Ga O O O Ga Tl O O O Ga Ga", "tags": "111110010000110110011101010101100001001110000101001011000001110010111011222111211211211111222111121211121212111112122212112122121112111112111221111111111111111111", "positions_angstrom": [[6.048, 5.949, 9.43], [3.726, 8.645, 11.953], [1.701, 4.383, 10.726], [3.047, 1.417, 12.203], [7.272, 0.419, 9.916], [4.228, 0.771, 6.054], [3.615, 0.023, 8.409], [9.926, 6.132, 10.105], [8.544, 1.323, 6.17], [1.654, 8.799, 6.674], [7.317, 7.693, 6.151], [6.32, 3.353, 6.206], [7.624, 4.345, 11.063], [7.006, 3.131, 10.159], [10.498, 6.438, 8.595], [6.666, 5.674, 10.896], [9.265, 7.478, 10.67], [3.289, 8.769, 6.505], [4.272, 9.977, 7.024], [6.995, 9.086, 11.826], [1.628, 7.356, 12.878], [8.958, 4.813, 10.287], [1.027, 1.058, 5.886], [5.712, 3.095, 9.176], [3.034, 5.487, 8.071], [4.5, 2.317, 9.939], [7.544, 6.204, 6.794], [2.378, 7.38, 10.098], [8.376, 9.32, 8.034], [4.438, 1.758, 11.476], [6.698, 2.6, 13.22], [3.107, 3.1, 7.18], [0.102, 6.146, 7.016], [7.594, 2.522, 5.622], [7.888, 10.376, 5.754], [7.36, 1.205, 12.574], [9.104, 5.886, 6.487], [1.35, 9.315, 8.216], [1.63, 2.002, 12.741], [9.724, 10.474, 10.014], [0.67, 5.592, 10.986], [2.081, 4.222, 7.716], [1.308, 1.248, 7.491], [0.946, 4.78, 6.708], [2.177, 1.953, 5.107], [1.586, 3.48, 12.073], [8.712, 1.345, 7.814], [6.795, 0.204, 11.444], [7.343, 9.203, 6.754], [6.665, 4.953, 6.214], [5.253, 2.784, 12.423], [1.139, 9.95, 5.627], [5.193, 0.321, 11.457], [3.339, 6.209, 9.524], [8.544, 0.18, 8.938], [5.803, 9.532, 7.146], [6.145, 2.661, 7.685], [0.892, 7.412, 6.366], [7.179, 6.339, 8.373], [7.646, 3.815, 12.598], [1.464, 3.774, 9.208], [0.545, 0.163, 10.896], [2.012, 0.276, 8.602], [4.918, 3.121, 5.369], [3.2, 5.038, 10.674], [10.025, 1.533, 5.525], [1.664, 0.919, 9.999], [2.256, 8.091, 11.568], [5.29, 4.625, 8.933], [3.613, 2.255, 5.88], [4.808, 6.981, 9.567], [1.235, 9.301, 11.3], [2.117, 9.643, 22.044], [9.123, 7.971, 23.174], [0.384, 5.535, 21.566], [9.069, 6.383, 17.722], [9.199, 2.593, 20.898], [9.098, 2.171, 16.846], [9.132, 4.545, 22.071], [1.959, 2.656, 17.015], [5.695, 7.928, 19.467], [7.373, 6.726, 23.302], [1.5, 7.501, 17.567], [7.319, 1.132, 20.815], [5.621, 1.579, 22.748], [1.429, 1.586, 14.288], [8.719, 9.285, 17.707], [2.226, 4.594, 17.843], [3.921, 8.923, 19.786], [5.679, 1.798, 18.953], [3.864, 0.244, 22.581], [7.365, 0.243, 22.593], [5.62, 7.98, 23.168], [2.248, 9.822, 18.233], [3.918, 3.765, 20.308], [7.644, 3.53, 17.113], [6.238, 7.369, 17.587], [3.875, 9.166, 23.884], [0.405, 6.273, 19.595], [9.123, 1.575, 22.764], [0.417, 9.623, 17.449], [0.2, 7.628, 14.23], [3.938, 0.343, 18.779], [3.883, 5.538, 21.564], [5.756, 9.711, 18.239], [2.122, 1.579, 22.746], [7.287, 6.224, 19.621], [2.112, 7.072, 21.367], [7.178, 5.463, 17.488], [3.876, 1.147, 20.76], [8.965, 1.716, 18.928], [6.889, 8.824, 15.085], [2.036, 2.558, 20.877], [5.634, 4.552, 22.061], [2.507, 2.036, 18.82], [0.362, 0.241, 22.591], [5.614, 7.072, 21.362], [3.873, 6.724, 23.305], [0.177, 8.884, 19.429], [0.369, 9.161, 23.893], [0.487, 9.301, 15.394], [7.402, 0.391, 18.921], [7.362, 9.164, 23.893], [9.826, 9.43, 13.124], [2.132, 4.549, 22.063], [0.374, 6.72, 23.311], [7.4, 3.62, 20.531], [7.388, 5.536, 21.564], [0.375, 3.682, 20.438], [0.464, 6.213, 15.495], [6.312, 2.605, 14.765], [5.622, 9.644, 22.032], [5.665, 2.478, 16.74], [0.109, 3.653, 16.906], [0.498, 5.693, 17.434], [9.034, 7.663, 19.375], [5.674, 2.646, 20.936], [2.119, 7.975, 23.173], [3.862, 6.356, 19.532], [5.367, 4.389, 17.733], [0.43, 1.226, 20.828], [9.126, 7.068, 21.366], [9.117, 9.639, 22.047], [2.084, 7.972, 19.435], [3.714, 10.181, 14.914], [9.164, 1.464, 15.012], [0.325, 1.201, 12.114], [6.96, 9.025, 16.841], [0.491, 1.051, 17.048], [3.845, 4.736, 18.629], [5.805, 6.822, 13.277], [7.145, 7.1, 14.5], [8.809, 7.09, 13.556], [7.463, 8.913, 19.901], [7.236, 0.978, 16.964], [5.367, 8.112, 12.217], [3.983, 5.076, 14.524], [4.274, 0.911, 16.878], [3.651, 3.142, 16.068], [7.053, 5.712, 15.586], [8.727, 8.322, 12.159], [10.332, 0.345, 14.295]]}, "structure_after_r2SCAN": {"cell_angstrom": [10.5, 10.5, 29.0], "elements": "Si O Si O O O O Si Si Si O Si Si O O O O O Si O O O Si Si O O Si O O Si Si O Si O O O O O Si O O Si O O O O O Si Si O O O O Si Si O O O O O O Si Si O O O O Si O Si O O O Hf Hf O Hf Hf O Hf Hf O O O O O O O O O Hf Hf Hf O O O O O O O Hf Hf Hf Hf O O O O Hf O O O Hf O O Hf O O O O O Hf O O O O O Hf O O O O Hf O Hf Hf Hf Hf O O O O O Hf Tl O O Ga O Ga O Ga O O O Ga Tl O O O Ga Ga", "tags": "111110010000110110011101010101100001001110000101001011000001110010111011222111211211211111222111121211121212111112122212112122121112111112111221111111111111111111", "positions_angstrom": [[6.134, 5.884, 9.493], [3.659, 8.745, 11.75], [1.669, 4.357, 10.71], [3.151, 1.55, 12.256], [7.174, 0.34, 9.783], [4.228, 0.771, 6.054], [3.615, 0.023, 8.409], [9.916, 6.055, 10.056], [8.544, 1.323, 6.17], [1.654, 8.799, 6.674], [7.317, 7.693, 6.151], [6.32, 3.353, 6.206], [7.773, 4.194, 10.979], [7.072, 3.037, 10.077], [10.498, 6.438, 8.595], [6.817, 5.53, 10.903], [9.129, 7.336, 10.563], [3.289, 8.769, 6.505], [4.272, 9.977, 7.024], [6.898, 8.963, 11.621], [1.7, 7.291, 12.715], [9.054, 4.658, 10.122], [1.027, 1.058, 5.886], [5.73, 3.062, 9.178], [3.034, 5.487, 8.071], [4.52, 2.297, 9.933], [7.544, 6.204, 6.794], [2.42, 7.313, 9.977], [8.376, 9.32, 8.034], [4.522, 1.772, 11.483], [6.93, 2.444, 13.094], [3.107, 3.1, 7.18], [0.102, 6.146, 7.016], [7.594, 2.522, 5.622], [7.888, 10.376, 5.754], [7.493, 1.032, 12.406], [9.104, 5.886, 6.487], [1.35, 9.315, 8.216], [1.754, 2.087, 12.865], [9.673, 10.643, 10.093], [0.659, 5.587, 10.974], [2.081, 4.222, 7.716], [1.308, 1.248, 7.491], [0.946, 4.78, 6.708], [2.177, 1.953, 5.107], [1.472, 3.416, 11.994], [8.712, 1.345, 7.814], [6.772, 0.091, 11.322], [7.343, 9.203, 6.754], [6.665, 4.953, 6.214], [5.481, 2.761, 12.327], [1.139, 9.95, 5.627], [5.191, 0.301, 11.448], [3.402, 6.128, 9.536], [8.544, 0.18, 8.938], [5.803, 9.532, 7.146], [6.145, 2.661, 7.685], [0.892, 7.412, 6.366], [7.179, 6.339, 8.373], [7.92, 3.626, 12.483], [1.45, 3.768, 9.183], [0.542, 0.117, 10.95], [2.012, 0.276, 8.602], [4.918, 3.121, 5.369], [3.188, 4.974, 10.684], [10.025, 1.533, 5.525], [1.648, 0.885, 10.026], [2.238, 8.066, 11.411], [5.308, 4.607, 8.98], [3.613, 2.255, 5.88], [4.886, 6.9, 9.735], [1.139, 9.167, 11.068], [2.304, 9.467, 21.699], [9.31, 7.796, 22.829], [0.571, 5.359, 21.221], [9.235, 6.169, 17.383], [9.386, 2.439, 20.585], [9.292, 2.021, 16.574], [9.32, 4.37, 21.726], [2.123, 2.463, 16.582], [5.906, 7.77, 19.129], [7.561, 6.551, 22.957], [1.642, 7.334, 17.196], [7.506, 1.009, 20.505], [5.809, 1.404, 22.403], [1.679, 2.043, 14.437], [8.961, 9.061, 17.397], [2.389, 4.42, 17.453], [4.11, 8.746, 19.476], [5.886, 1.623, 18.63], [4.052, 0.068, 22.236], [7.553, 0.068, 22.248], [5.808, 7.804, 22.822], [2.476, 9.606, 17.861], [4.085, 3.588, 19.962], [7.843, 3.36, 16.821], [6.523, 7.277, 17.242], [4.063, 8.99, 23.539], [0.579, 6.082, 19.231], [9.311, 1.4, 22.419], [0.615, 9.425, 17.15], [0.198, 7.447, 13.985], [4.108, 0.168, 18.461], [4.071, 5.363, 21.219], [5.943, 9.56, 17.993], [2.31, 1.404, 22.401], [7.467, 6.074, 19.28], [2.3, 6.897, 21.022], [7.333, 5.302, 17.183], [4.063, 0.983, 20.417], [9.147, 1.546, 18.621], [6.898, 8.723, 14.805], [2.219, 2.368, 20.522], [5.821, 4.376, 21.716], [2.684, 1.836, 18.432], [0.55, 0.066, 22.246], [5.802, 6.896, 21.017], [4.061, 6.549, 22.96], [0.397, 8.695, 19.117], [0.556, 8.986, 23.548], [0.474, 9.158, 15.051], [7.609, 0.202, 18.68], [7.55, 8.989, 23.548], [9.742, 9.334, 12.765], [2.32, 4.374, 21.718], [0.561, 6.545, 22.966], [7.589, 3.468, 20.185], [7.576, 5.36, 21.219], [0.565, 3.509, 20.094], [0.562, 6.014, 15.154], [6.544, 2.384, 14.614], [5.81, 9.469, 21.687], [5.828, 2.322, 16.536], [0.274, 3.47, 16.591], [0.66, 5.503, 17.108], [9.236, 7.478, 19.028], [5.859, 2.492, 20.612], [2.307, 7.799, 22.828], [4.009, 6.173, 19.168], [5.616, 4.231, 17.593], [0.615, 1.05, 20.482], [9.314, 6.893, 21.021], [9.304, 9.463, 21.702], [2.312, 7.774, 19.087], [4.085, 9.528, 14.957], [9.243, 1.367, 14.689], [0.583, 0.994, 12.342], [7.212, 9.074, 16.523], [0.637, 0.852, 16.752], [3.985, 4.534, 18.277], [5.688, 6.786, 13.07], [7.037, 6.951, 14.312], [8.747, 6.97, 13.43], [7.679, 8.753, 19.606], [7.476, 0.65, 16.674], [5.247, 8.037, 11.961], [4.121, 4.816, 14.196], [4.504, 0.677, 16.538], [3.987, 3.043, 15.946], [6.932, 5.465, 15.268], [8.57, 8.17, 12.034], [10.212, 0.12, 14.045]]}, "run_times": ["melt and quench of 2 cells with the learned potential PET-MAD, 64 runs (162 atoms): 3,101 to 7,456 s each on 4 vCPUs (AMD EPYC, Intel Xeon).", "r²SCAN relaxation, 126 runs (162 atoms): 112 to 1,014 s each on 16 vCPUs (AMD EPYC, Intel Xeon).", "HSE06 single point, 4 runs (162 atoms): 435 to 557 s each on 16 vCPUs (AMD EPYC)."]}